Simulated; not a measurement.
{"formula": "YBi3Se6", "space_group": "P2_1/m", "property": "electric field gradients and quadrupole couplings", "method": {"name": "r²SCAN+rVV10", "program": "dft", "known_error": "In our tests on 74 crystals, 83 quadrupole couplings of various elements lay typically 10% from the measured ones, and within 25% four times in five, though small ones can be far off."}, "notes": ["The gradients are for atoms at rest. Vzz is the tensor's principal value of largest size. A coupling is the size of eQVzz/h, for the isotope's tabulated quadrupole moment Q (Stone, IAEA, INDC(NDS)-0833, 2021, and for Bi arXiv:2503.19488). A site's number counts its element's sites in the structure's order. The gradients are calculated with harder PAW data than usual, which can change the gradients at elements other than Bi by about a tenth.", "Spin–orbit coupling is left out, which can move the gradients at and beside Bi. In our tests it moved some heavy elements' by next to nothing, and Bi's in Bi₂Se₃ by over half.", "The remaining notes are on the crystal's structure and ground state.", "Without spin–orbit coupling, the gap in r²SCAN+rVV10 of a compound of Pb, Bi or Po can be far wider than the real one, as it is in PbTe and Bi₂Te₃.", "With spin–orbit coupling a gap in r²SCAN+rVV10 is usually too narrow, so it needn't be nearer the real one than the gap without."], "caution": "Some of these results are doubtful; see the notes after them.", "structure": {"cell": {"a": 12.107, "b": 4.078, "c": 11.996, "beta": 107.11}, "sites": [["Y", "2e", 0.187, 0.25, 0.0378], ["Bi", "2e", 0.337, 0.25, 0.4323], ["Bi", "2e", 0.5937, 0.25, 0.1497], ["Bi", "2e", 0.9767, 0.25, 0.6933], ["Se", "2e", 0.1198, 0.25, 0.4736], ["Se", "2e", 0.2459, 0.25, 0.8067], ["Se", "2e", 0.5828, 0.25, 0.404], ["Se", "2e", 0.6165, 0.25, 0.9263], ["Se", "2e", 0.7799, 0.25, 0.7656], ["Se", "2e", 0.9641, 0.25, 0.1033]], "relaxed_in": "r²SCAN+rVV10", "starting_structure": "a calculated one from the Alexandria database"}, "values": {"sites": {"Y": {"Vzz_1e21_V_per_m2": -1.41, "asymmetry": 0.87}, "Bi1": {"Vzz_1e21_V_per_m2": -8.61, "asymmetry": 0.41, "Vzz_axis": "at 76° to its shortest bond (to Se)", "isotope": "209Bi", "quadrupole_coupling_size_MHz": 87.9, "highest_NQR_line_MHz": 14.4}, "Bi2": {"Vzz_1e21_V_per_m2": -10.6, "asymmetry": 0.72, "Vzz_axis": "at 63° to its shortest bond (to Se)", "isotope": "209Bi", "quadrupole_coupling_size_MHz": 108, "highest_NQR_line_MHz": 17.2}, "Bi3": {"Vzz_1e21_V_per_m2": -18.5, "asymmetry": 0.47, "Vzz_axis": "along a", "isotope": "209Bi", "quadrupole_coupling_size_MHz": 188, "highest_NQR_line_MHz": 30.8}, "Se1": {"Vzz_1e21_V_per_m2": 2.76, "asymmetry": 0.84}, "Se2": {"Vzz_1e21_V_per_m2": -23.5, "asymmetry": 0.07}, "Se3": {"Vzz_1e21_V_per_m2": -14.9, "asymmetry": 0.12}, "Se4": {"Vzz_1e21_V_per_m2": 13.0, "asymmetry": 0.54}, "Se5": {"Vzz_1e21_V_per_m2": 13.7, "asymmetry": 0.46}, "Se6": {"Vzz_1e21_V_per_m2": -7.78, "asymmetry": 0.9}}}, "ground_state": {"method": "r²SCAN+rVV10", "program": "dft", "energy_above_hull_meV_per_atom": 23, "magnetic_order": "none"}, "notes_on_the_results": {"notes": ["By Löwdin's projections, Bi1's p orbital along the axis of Vzz holds 0.79 electrons, and the two across it 0.76 each on average; Bi2's p orbital along the axis of Vzz holds 0.80 electrons, and the two across it 0.77 each on average; Bi3's p orbital along the axis of Vzz holds 0.80 electrons, and the two across it 0.75 each on average. These counts move charge from anions to cations, so they compare only between sites with like neighbours, and to about 0.03 electron. In our tests an imbalance of under 0.2 electron followed the gradient poorly.", "Where the asymmetry is near 1, Vzz's sign and axis say little.", "The remaining notes are on the crystal's structure and ground state.", "The ground state's band edges weren't searched for again with spin–orbit coupling, so its gap with that may be too wide."]}, "run_times": {"this_property": ["r²SCAN+rVV10 single point with electric field gradients (20 atoms, 72 k-points, 800 eV cutoff): 66 s on 16 vCPUs (AMD EPYC).", "r²SCAN+rVV10 single point (20 atoms, 72 k-points): 29 s on 16 vCPUs (AMD EPYC).", "Together these used 25 vCPU-minutes."]}}